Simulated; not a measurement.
{"formula": "Cu2GeS3", "space_group": "Cc", "property": "the elastic constants, and the bulk, shear and Young's moduli", "method": {"name": "small strains, starting from the crystal as relaxed in optB88-vdW", "program": "VASP 6.6.1", "run_in": "optB88-vdW", "as_run": ["VASP strained the relaxed crystal, in optB88-vdW."], "in_general": "The cell is strained slightly along each independent direction, its atoms are relaxed, and the elastic constants are read from the stresses, in the ground state's own method and magnetic order. The moduli are Hill's means for a dense polycrystal at 0 K. They say how a perfect crystal gives at first, and nothing of when it yields or breaks. Our DFT code, VASP or ABINIT gives the forces and stresses, and our own scripts fit the constants to them. Outside our DFT code they also relax the atoms, and they correct VASP's stress for its cutoff."}, "notes": ["VASP strained the relaxed crystal, in optB88-vdW."], "values": {"bulk_modulus_in_GPa": 73, "shear_modulus_in_GPa": 32, "Young's_modulus_in_GPa": 83}, "structure": {"cell": {"a": 6.495, "b": 11.332, "c": 6.536, "beta": 109.07}, "sites": [["Cu", "4a", 0, 0.084, 0], ["Cu", "4a", 0.0083, 0.2515, 0.4998], ["Ge", "4a", 0.0219, 0.4124, 0.0183], ["S", "4a", 0.3808, 0.0832, 0.1318], ["S", "4a", 0.3838, 0.2481, 0.628], ["S", "4a", 0.3879, 0.4152, 0.1259]], "relaxed_in": "optB88-vdW", "starting_structure": "a calculated one from the Materials Project"}, "notes_on_the_results": {"notes": ["Elastic constants in GPa (atoms relaxed under strains of about 1%, x along a and y in the plane of a and b): C₁₁ = 127, C₁₂ = 50.4, C₁₃ = 43.4, C₂₂ = 127, C₂₃ = 44.3, C₃₃ = 124, C₄₄ = 26.1, C₅₅ = 26.9, C₆₆ = 36.8, C₁₅ = 12.0, C₂₅ = −11.7, C₃₅ = 1.0, C₄₆ = −10.5.", "A polycrystal, by Hill's mean: bulk modulus 72.7 GPa, shear modulus 31.6 GPa, Young's modulus 82.9 GPa, Poisson's ratio 0.31."]}, "run_times": {"this_calculation": ["The learned potential PET-OMat, finite-difference Hessian to precondition DFT's relaxation, 8 runs (12 atoms): 9 to 12 s each on 4 vCPUs (AMD EPYC), summing to 84 s.", "VASP, optB88-vdW relaxation in a fixed cell for the elastic constants, 8 runs (12 atoms, 9×9×9 k-mesh, 3 steps): 16 to 48 min each on 16 vCPUs, summing to 4.0 h.", "Together these used 64 vCPU-hours."]}}